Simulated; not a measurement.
{"step": "MoO2I2* + B* → MoO2I* + BI*", "covered_by": "B*, 18 in the cell, or 16.2 a nm²", "face": "Mo(321)", "about": "Part of a network of reactions for the thermal atomic layer deposition of Mo on itself. The slab was cut from the crystal at rev-vdW-DF2's lattice (a = 3.149 Å), and is 8.2 Å thick, with its lowest 45% of atoms held. It has narrow (110) terraces, between close-packed steps. In rev-vdW-DF2's tests of this slab with Cl, CO and an adatom, a finer k-mesh than the energies' moved an energy of adsorption by up to 0.02 eV (0.9%), a wider cell (where the site was the same) by 0.010 eV (0.5%), and more held layers by 0.007 eV (0.4%), where the percentages are of those energies' mean size.", "method": "Plane-wave PAW DFT in our DFT code. rev-vdW-DF2 made the structures and vibrations, from starts that learned potentials proposed, and r²SCAN+rVV10, optB88-vdW and RPBE are single points on those structures. optB88-vdW is close kin to rev-vdW-DF2, so their agreement shows little. RPBE has no dispersion, so it binds large fragments too weakly, to the slab and to each other. A star marks what is adsorbed. Energies are electronic, with no zero-point energy unless they say so. PET-MAD ran with D3 dispersion. The slab is Mo66, with its lowest 30 atoms held, in a cell of 1.11 nm² by 25 Å, with a dipole correction. Its k-mesh is 2×2 shifted for structures and 3×3 for energies, which are extrapolated from a Gaussian smearing of 0.2 eV. Each energy had a search for lower electronic states. rev-vdW-DF2's also tested for a magnet, and the other methods have spin only where it found one. In a bond or a structure the slab's atoms are marked (s) and the layer's (l), and z is from the slab's highest atom under the layer alone. Atoms count as bonded within 1.22 times the sum of their covalent radii plus 0.1 Å, and hollows of different stacking aren't told apart. Wavenumbers are with the slab held still, so by the reduced mass the stretch of a bond to one of its atoms is too low, by up to about half where that atom is much the lighter. The layer is held still too, so the stretch of a heavy atom's bond to one of its light atoms can be several times too low. The layer serves as the surface. Its atoms stay near their places in the lowest arrangement found in which all touch the slab, and none of the slab's moves by over about 1.8 Å. Each energy is taken against that layer alone. Whatever the equation names is added to the whole layer. Whether such a layer would form, or last at a process's temperature, isn't tested here. Each reactant and product is at its lowest found, in a cell of its own with the whole layer.", "the_layer_alone_in_rev-vdW-DF2": {"copies_by_their_bonds": {"B to 3 Mo": 10, "B to 4 Mo": 6, "B to 5 Mo": 2}, "contacts_of_bonding_length_between_copies": {"B–B": 26}, "it_rebuilds_the_face": "It moves atoms of the slab by up to about 1.2 Å."}, "search": "The learned potential PET-MAD began 18 scans and 40 guesses with the bonds half made, and refined the lowest. DFT tried 2 of its lowest paths, and a lower one may exist. Moves between sites are taken to be faster than the step.", "known_errors": ["Against 15 barriers of small molecules on Ru, Rh, Ir and NiAl, derived from measurements (three are those of functionals that match molecular beams, one of them RPBE), the mean absolute error was 0.41 eV (46% of the mean size) in rev-vdW-DF2, 0.50 (55%) in r²SCAN+rVV10, 0.35 (39%) in optB88-vdW and 0.16 (18%) in RPBE. On average rev-vdW-DF2 put the 7 from the gas 0.56 eV (77%) too low, the 5 splittings on the surface 0.29 eV (31%) too low and the 3 recombinations 0.28 eV (22%) too high. In rev-vdW-DF2, 29 differences between them of over 0.2 eV (0.87 on average) were 58% off, and 86% had the right sign. So rev-vdW-DF2 missed our pass mark (0.2 eV and 25%, with differences under 50% off and 85% right in sign). RPBE met it. Trends between faces are barely tested. No measured case had a halogen, a precursor or a large ligand, or was on Mo or a silicide.", "In all 26 whole reactions that were checked against tabulated enthalpies (of metal halides, carbonyls and RuO₄), all four methods put the way from the gaseous precursor to the film too far uphill, by a mean 1.6 to 1.9 eV a molecule (47% to 57% of the mean size). Their spread doesn't show this error, and how it's shared among the steps is unknown.", "That check is of clean faces. Among spectators only two values were checked, water's binding among O on Ru and CO's barrier to burning among O on Rh (with 0.44 of a layer, against the measured 0.5), and the mean absolute error was 0.18 eV (20% of the mean size) in rev-vdW-DF2, 0.33 (37%) in r²SCAN+rVV10, 0.18 (21%) in optB88-vdW and 0.27 (30%) in RPBE. These are too few for a pass.", "A lower arrangement may exist. A fragment that is no step's reactant has seldom had such a start.", "Of 161 random states and tops on covered faces, a search twice as long from another seed found one lower by over 0.1 eV for 29 (18%), by 1.12 eV at most, and only a higher one for 25. It found one for 1 of the 2 that had none.", "In 14 random cases with no spin in the narrower cells, VASP's r²SCAN+rVV10 gave the saddles' heights over their two ends within 0.008 eV of this program's on average (1.0% of their mean size), and 0.04 eV at worst."], "outcome": "The top is a saddle that was converged on DFT's forces, with a negative curvature along its mode. DFT relaxations from its two sides gave the structures before and after it. Those could stop at 0.05 eV/Å, so either may be a shelf and no true minimum.", "top_above_the_reactants_eV": {"covered": {"rev-vdW-DF2": 0.73, "r²SCAN+rVV10": 0.8, "optB88-vdW": 0.62, "RPBE": 0.18, "range": "0.62 eV, 106% of their mean size (0.18 eV without RPBE)"}}, "rates": {"about": "By transition-state theory, at kT/h over the highest in free energy of the top and the two sides, with no tunnelling, diffusion or count of equivalent paths. Where two fragments meet, a constant is per site, and is to be multiplied by both coverages. The adsorbate's atoms vibrate harmonically on a rigid slab, with imaginary modes and those under 50 cm⁻¹ raised to that, which understates the entropy of what is loosely bound. They leave out the layer's own vibrations and the entropy of its arrangements. The products apart have no energy here, so no rise to them is counted.", "°C": [200, 300, 400], "forward": {"rev-vdW-DF2_zero_point_change_to_the_top_eV": -0.04, "rev-vdW-DF2_prefactor_over_the_top_at_300_°C_per_s": "9.4e+12", "log10_rate_constant_per_s": {"rev-vdW-DF2": [5.5, 6.8, 7.8], "r²SCAN+rVV10": [4.8, 6.3, 7.3], "optB88-vdW": [6.7, 7.8, 8.6], "RPBE": [11.4, 11.7, 11.9], "range": [6.6, 5.4, 4.6], "range_without_RPBE": [1.9, 1.5, 1.3]}}}, "in_rev-vdW-DF2": {"apart": {"MoO2I2*": "Mo to 4 B and 3 Mo; I to 2 Mo; O to 3 Mo; O to 1 B", "B*": "B to 3 B and 2 Mo"}, "along_the_path": {"before": {"eV_against_the_top_on_the_structures_mesh": -0.37, "parting_Mo1–I3_Å": 2.83, "forming_I3–B6_Å": 3.69, "bonded": "Mo to 1 B and 1 Mo; I to 1 Mo (×2); O to 1 B; B to 1 B and 4 Mo"}, "top": {"eV_against_the_top_on_the_structures_mesh": 0.0, "parting_Mo1–I3_Å": 4.2, "forming_I3–B6_Å": 2.58, "bonded": "Mo to 1 B and 1 Mo; I to 1 Mo; I to 2 Mo; O to 1 B; B to 1 B and 3 Mo"}, "after": {"eV_against_the_top_on_the_structures_mesh": -0.29, "parting_Mo1–I3_Å": 5.62, "forming_I3–B6_Å": 2.22, "bonded": "Mo to 1 B and 1 Mo; I to 1 Mo (×2); O to 1 B; B to 1 B and 3 Mo"}}, "at_the_top": {"bonds_to_the_slab_Å": {"Mo1–B(l)": [2.12], "Mo1–Mo(s)": [2.98], "I2–Mo(s)": [2.74], "I3–Mo(s)": [2.85, 3.34], "O5–B(l)": [1.41], "B6–B(l)": [1.7], "B6–Mo(s)": [2.18, 2.25, 2.39]}, "own_bonds_Å": {"Mo1–I2": 2.75, "Mo1–O4": 1.68, "Mo1–O5": 1.89, "I3–B6": 2.58}, "bader_charge_e": -1.4, "bader_charges_e": {"Mo1": 1.63, "I2": -0.32, "I3": -0.22, "O4": -0.74, "O5": -1.29, "B6": -0.47}, "work_function_eV": {"the_layer_alone": 5.0, "with_it": 5.01}, "wavenumbers_cm-1": "52i 40 45 51 99 108 120 157 177 203 240 286 295 451 468 658 752 976", "structure_Å": "Mo1 0.00 0.00 2.42; I2 1.07 2.46 2.99; I3 -2.97 2.95 2.13; O4 0.93 -0.91 3.48; O5 -1.56 -0.87 1.78; B6 -4.83 3.57 0.44; Mo(s) 1.58 1.59 0.45; B(l) 0.90 -0.51 0.58; Mo(s) -2.98 4.45 -0.29; Mo(s) -0.97 2.52 -0.51; B(l) -1.95 -1.44 0.55; Mo(s) -5.82 4.07 -1.51; Mo(s) -4.02 2.13 -1.29; B(l) -6.14 2.54 0.13"}}, "notes": ["The equation's B* is a further atom on the whole layer, which is often bound more weakly than the layer's own, and its coverage isn't the layer's. Handing the same piece to the layer's own atoms is another step, the plain splitting.", "The clean face's top is no saddle.", "Where a top lies below the reactants or the products, the barrier is only the rise to the higher of those."], "doubts": ["Some of these results are doubtful; see the notes after them."], "notes_on_the_results": {"doubts": ["On PET-MAD 17 of 112 starts of MoO2I2* broke up, so it may split as it lands. Its state is only the lowest that stayed whole.", "On PET-MAD 84 of 112 starts of MoO2I2* on the clean face broke up, so it may split as it lands. Its state is only the lowest that stayed whole."]}, "run_times": ["a search for a fragment's layers with the learned potential PET-MAD (92 atoms): 2,033 s on 16 vCPUs (AMD EPYC).", "anneals by molecular dynamics, and relaxations with a learned potential, and not DFT (84 atoms): 122 s on one shared H100.", "relaxations with a learned potential, and not DFT (84 atoms): 2 s on one shared H100.", "rev-vdW-DF2 relaxation of a slab in our DFT code, 5 runs (84 atoms): 94 to 237 s each on 16 vCPUs (AMD EPYC, Intel Xeon).", "rev-vdW-DF2 single point on a slab in our DFT code, with a search for lower electronic states, 4 runs (84 to 90 atoms): 40 to 3,291 s each on 16 vCPUs (AMD EPYC, Intel Xeon).", "a search for a fragment's poses with the learned potential PET-MAD (89 atoms): 1,177 s on 16 vCPUs (AMD EPYC).", "a search for a step's saddles with the learned potential PET-MAD (90 atoms): 1,054 s on 16 vCPUs (AMD EPYC).", "rev-vdW-DF2 search for a saddle and its ends in our DFT code, with the learned potential PET-MAD choosing the steps (90 atoms): 1,607 s on 16 vCPUs (AMD EPYC).", "r²SCAN+rVV10 single point on a slab in our DFT code, with a search for lower electronic states, 2 runs (84 to 90 atoms): 192 to 329 s each on 16 vCPUs (AMD EPYC, Intel Xeon).", "optB88-vdW single point on a slab in our DFT code, with a search for lower electronic states, 2 runs (84 to 90 atoms): 105 to 153 s each on 16 vCPUs (Intel Xeon).", "RPBE single point on a slab in our DFT code, with a search for lower electronic states, 2 runs (84 to 90 atoms): 61 to 96 s each on 16 vCPUs (Intel Xeon).", "rev-vdW-DF2 force constants of an adsorbate by finite differences in our DFT code (90 atoms): 1,327 s on 16 vCPUs (Intel Xeon)."]}